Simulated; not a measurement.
{"material": "amorphous SiO₂/largely crystalline HfO₂ with an oxide layer of 75% Tl and 25% Sc", "family": "dipole layers between amorphous silica and largely crystalline hafnia", "design": {"dopant": "Sc", "codopant": "Tl", "share": 75}, "added_cations_1e14_per_cm2": {"Sc": 1.81, "Tl": 5.44}, "method": "Learned potentials made this structure. NEP89 quenched the two films, and PET-MAD relaxed them, and then, with every mass set to 25 u, melted the middle of the stack at 5000 K, held it at 3200 K for 4.5 ps, cooled it to 1400 K in 9 ps and then to 100 K, and relaxed it. r²SCAN at 500 eV (PAW, Γ point, dipole correction) then relaxed it for up to 12 steps, towards 0.12 eV/Å. Atoms tagged 0 stayed where the potentials put them, and those tagged 2 moved as one body. The undoped stacks' and crystalline oxides' values were calculated beforehand in the DFT code, with the same PAW files. A threshold shift is the vacuum step of a blank, which is the same stack with a layer of HfO₂, less this stack's.", "check_against_measurements": "This method missed its check: for six elements, differences between mean shifts were 0.32 V off, where 0.25 was allowed and predicting no change gives 0.44. That supports a large change's direction, and not its size. The other quantities are unchecked. Measured with Sc alone, in other stacks: −0.05 V for a whole film of its oxide, with fixed charge taken out (Adachi et al., ECS Transactions 11(4), 157, 2007). No measured shift was compared for Tl.", "limits": "There is no silicon channel, gate metal or fixed charge, and the layer was put at the interface by hand. The potentials have no explicit long-range electrostatics. PET-MAD's energies favour large dipoles more than r²SCAN's do, so it probably exaggerates differences between layers. The slab's free faces can set its gap. The melt's height is fixed by an assumed volume for each oxide, which the added thickness mostly repeats.", "note": "This is one small glass. Its step scatters from glass to glass by 0.6 to 1.2 V, depending on the layer, so only the mean of many is a prediction. A state's shares are as the DFT code divides it among the atoms, and another division would give other shares.", "zero_of_the_shifts": "The blank only adds HfO₂ to HfO₂, which should shift nothing, yet its vacuum step lies 0.26 ± 0.05 V from that of the stack with no layer, for an unknown cause. So the zero of these shifts is unsure by about that much, and those from the blank were mostly more negative than the measured ones.", "threshold_shift_of_all_cells_V": {"mean": -1.043, "standard_error": 0.072, "cells": 125, "mean_from_the_stack_with_no_layer": -0.776}, "r2SCAN": {"vacuum_step_hafnia_less_silica_eV": -1.127, "slab_gap_eV": 3.445, "highest_filled_state_shares": {"O": 0.63, "Si": 0.0, "Hf": 0.04, "Tl": 0.33, "Sc": 0.0}, "lowest_empty_state_shares": {"O": 0.27, "Si": 0.0, "Hf": 0.03, "Tl": 0.69, "Sc": 0.01}, "threshold_shift_V": 0.243, "largest_force_left_eV_per_angstrom": 0.082, "dopants": {"Sc": {"effective_coordination_number": 5.17, "oxygen_bond_angstrom": 2.069, "share_of_its_oxygens_on_Si": 0.18, "share_of_its_oxygens_on_Hf": 0.82}, "Tl": {"effective_coordination_number": 3.01, "oxygen_bond_angstrom": 2.603, "share_of_its_oxygens_on_Si": 0.24, "share_of_its_oxygens_on_Hf": 0.76}}, "Si_O_Si_bridges": 48, "oxygens_on_one_Si": 1, "O_O_bonds": 0}, "structure_from_the_learned_potentials": {"cell_angstrom": [10.5, 10.5, 29.0], "elements": "O Si O O O O Si O O O Si O O Si O O Si Si Si O O Si O O O Si Si O Si O O O Si O O Si Si O O Si O Si O Si O O O O Si Si O O Si O O Si O O Si O O O O O O O Si O O O Si O O O Hf O O O O O Hf O O Hf O O Hf O O O Hf O O O Hf O O O Hf O Hf O O O O O O O O O O O Hf O O Hf Hf Hf O O Hf O O Hf Hf Hf Hf Hf Hf Hf O O O Hf Hf Hf O O O O O O Hf O O O Tl Tl O Sc Tl Tl O Tl O O Tl Sc", "tags": "01001000101100110111010010110011010010011000100000010010000101110110111111221222111211221221211221211122211212222211212222212122211111112111121211111111111111", "positions_angstrom": [[7.891, 5.193, 6.374], [9.361, 1.769, 10.427], [6.822, 0.282, 8.103], [1.609, 0.13, 8.054], [1.845, 1.607, 10.345], [0.536, 1.276, 5.932], [8.693, 3.921, 7.038], [8.406, 7.182, 8.075], [3.766, 8.904, 12.148], [0.491, 7.145, 7.967], [8.854, 4.649, 10.148], [7.833, 1.726, 9.925], [2.058, 3.404, 5.424], [9.74, 7.282, 9.013], [9.661, 6.098, 10.177], [7.23, 8.829, 9.781], [4.563, 2.6, 8.312], [2.601, 8.039, 11.462], [3.311, 5.116, 11.504], [7.339, 4.892, 10.691], [5.439, 8.671, 7.807], [10.176, 9.342, 11.14], [3.94, 5.146, 5.285], [1.858, 6.798, 5.694], [3.075, 5.25, 9.908], [4.308, 0.776, 5.983], [6.092, 5.911, 10.943], [1.136, 8.81, 11.688], [6.03, 9.64, 8.957], [7.02, 7.79, 5.901], [6.577, 9.777, 12.159], [3.927, 1.131, 11.948], [7.302, 1.797, 8.369], [10.03, 8.757, 9.639], [4.41, 7.724, 5.539], [0.564, 7.515, 6.371], [7.359, 8.608, 11.367], [9.622, 7.086, 5.743], [4.414, 2.258, 5.235], [3.187, 2.217, 11.055], [9.866, 0.473, 11.34], [1.221, 1.483, 8.856], [6.127, 2.892, 8.41], [3.434, 6.524, 6.021], [4.921, 5.218, 11.85], [3.928, 3.719, 7.358], [5.436, 10.142, 5.626], [4.317, 1.161, 7.575], [8.194, 6.815, 6.494], [3.628, 3.622, 5.769], [8.135, 2.38, 7.085], [2.582, 6.482, 12.128], [0.884, 2.815, 6.353], [3.536, 6.479, 7.631], [10.132, 1.514, 9.041], [1.424, 10.497, 6.432], [8.848, 4.271, 8.598], [2.868, 0.084, 5.696], [5.616, 8.594, 6.19], [9.539, 3.351, 10.944], [0.703, 9.109, 6.113], [6.747, 7.148, 11.771], [2.84, 3.604, 11.923], [5.062, 10.127, 10.188], [10.112, 3.799, 6.264], [4.076, 2.695, 9.818], [3.746, 6.552, 9.193], [1.507, 2.741, 7.869], [5.339, 6.464, 9.61], [8.917, 8.628, 11.895], [4.83, 10.204, 12.079], [2.978, 7.819, 9.888], [8.051, 6.44, 17.909], [2.938, 8.538, 19.413], [10.01, 0.638, 22.236], [8.262, 10.022, 21.949], [9.938, 1.28, 20.022], [6.51, 9.7, 23.761], [8.261, 7.298, 21.757], [8.257, 2.049, 21.749], [9.947, 5.201, 17.744], [6.578, 3.892, 16.59], [8.258, 9.04, 18.247], [4.759, 8.552, 23.338], [9.91, 6.196, 19.986], [9.844, 6.569, 16.117], [1.258, 8.554, 23.342], [1.258, 4.776, 21.951], [4.936, 0.822, 17.941], [4.759, 10.023, 21.946], [8.258, 3.3, 23.335], [6.204, 3.304, 19.512], [8.26, 4.773, 21.949], [2.851, 4.726, 16.301], [8.256, 7.559, 19.685], [3.01, 2.007, 23.705], [3.014, 7.258, 23.714], [8.215, 1.262, 17.893], [6.509, 5.887, 22.24], [2.979, 0.912, 20.166], [8.109, 2.655, 16.375], [6.812, 9.554, 16.247], [4.757, 4.775, 21.95], [6.506, 7.259, 23.709], [6.508, 2.007, 23.703], [2.945, 6.053, 20.113], [1.1, 0.941, 17.992], [4.755, 7.3, 21.754], [4.73, 5.765, 18.238], [4.757, 2.049, 21.749], [10.006, 2.006, 23.708], [1.258, 10.024, 21.949], [3.009, 0.638, 22.234], [1.256, 7.302, 21.759], [9.685, 3.796, 16.281], [8.063, 2.247, 19.682], [8.26, 8.552, 23.34], [2.746, 4.924, 18.218], [3.008, 9.7, 23.762], [1.256, 2.051, 21.752], [4.758, 3.3, 23.335], [10.011, 9.698, 23.765], [10.006, 7.256, 23.717], [1.273, 7.496, 19.696], [10.008, 5.89, 22.243], [1.402, 2.117, 19.505], [1.257, 3.302, 23.337], [6.511, 0.636, 22.234], [3.008, 5.89, 22.242], [6.333, 9.864, 18.201], [10.059, 9.601, 16.415], [0.876, 3.918, 18.675], [6.575, 0.808, 20.06], [6.586, 4.932, 18.377], [4.658, 7.433, 19.549], [4.706, 1.867, 19.597], [6.508, 4.448, 23.763], [6.638, 6.092, 20.11], [6.39, 8.59, 19.864], [8.506, 3.922, 18.646], [3.282, 3.141, 18.985], [10.008, 4.447, 23.765], [8.674, 8.216, 16.321], [3.007, 4.448, 23.765], [10.272, 8.799, 19.594], [1.253, 6.398, 17.978], [4.288, 3.027, 15.275], [8.996, 6.2, 13.61], [8.033, 8.295, 14.463], [6.94, 10.207, 14.343], [0.266, 0.843, 14.909], [1.76, 6.682, 15.29], [7.962, 1.429, 14.848], [5.152, 7.59, 15.468], [5.006, 8.419, 17.786], [5.065, 10.414, 13.766], [2.935, 9.888, 17.11], [9.92, 10.364, 18.333]]}, "structure_after_r2SCAN": {"cell_angstrom": [10.5, 10.5, 29.0], "elements": "O Si O O O O Si O O O Si O O Si O O Si Si Si O O Si O O O Si Si O Si O O O Si O O Si Si O O Si O Si O Si O O O O Si Si O O Si O O Si O O Si O O O O O O O Si O O O Si O O O Hf O O O O O Hf O O Hf O O Hf O O O Hf O O O Hf O O O Hf O Hf O O O O O O O O O O O Hf O O Hf Hf Hf O O Hf O O Hf Hf Hf Hf Hf Hf Hf O O O Hf Hf Hf O O O O O O Hf O O O Tl Tl O Sc Tl Tl O Tl O O Tl Sc", "tags": "01001000101100110111010010110011010010011000100000010010000101110110111111221222111211221221211221211122211212222211212222212122211111112111121211111111111111", "positions_angstrom": [[7.891, 5.193, 6.374], [9.35, 1.789, 10.426], [6.822, 0.282, 8.103], [1.609, 0.13, 8.054], [1.828, 1.615, 10.345], [0.536, 1.276, 5.932], [8.693, 3.921, 7.038], [8.406, 7.182, 8.075], [3.672, 8.84, 11.993], [0.491, 7.145, 7.967], [8.826, 4.676, 10.144], [7.825, 1.731, 9.919], [2.058, 3.404, 5.424], [9.74, 7.282, 9.013], [9.668, 6.102, 10.171], [7.204, 8.865, 9.827], [4.563, 2.6, 8.312], [2.463, 7.98, 11.404], [3.274, 5.104, 11.499], [7.306, 4.977, 10.657], [5.439, 8.671, 7.807], [10.09, 9.345, 11.164], [3.94, 5.146, 5.285], [1.858, 6.798, 5.694], [3.051, 5.212, 9.899], [4.308, 0.776, 5.983], [6.037, 5.963, 10.941], [1.034, 8.767, 11.695], [6.03, 9.64, 8.957], [7.02, 7.79, 5.901], [6.447, 9.879, 12.139], [3.926, 1.134, 11.89], [7.302, 1.797, 8.369], [9.956, 8.755, 9.661], [4.41, 7.724, 5.539], [0.564, 7.515, 6.371], [7.272, 8.677, 11.425], [9.622, 7.086, 5.743], [4.414, 2.258, 5.235], [3.165, 2.233, 11.04], [9.83, 0.485, 11.332], [1.221, 1.483, 8.856], [6.127, 2.892, 8.41], [3.434, 6.524, 6.021], [4.883, 5.23, 11.841], [3.928, 3.719, 7.358], [5.436, 10.142, 5.626], [4.317, 1.161, 7.575], [8.194, 6.815, 6.494], [3.628, 3.622, 5.769], [8.135, 2.38, 7.085], [2.5, 6.447, 12.101], [0.884, 2.815, 6.353], [3.536, 6.479, 7.631], [10.13, 1.534, 9.043], [1.424, 10.497, 6.432], [8.848, 4.271, 8.598], [2.868, 0.084, 5.696], [5.616, 8.594, 6.19], [9.491, 3.372, 10.948], [0.703, 9.109, 6.113], [6.629, 7.221, 11.787], [2.811, 3.596, 11.925], [4.984, 10.099, 10.129], [10.112, 3.799, 6.264], [4.058, 2.708, 9.806], [3.672, 6.538, 9.193], [1.507, 2.741, 7.869], [5.259, 6.523, 9.629], [8.822, 8.691, 11.959], [4.703, 10.157, 11.954], [2.793, 7.76, 9.823], [7.138, 6.502, 17.903], [2.024, 8.615, 19.393], [9.064, 0.717, 22.222], [7.317, 10.101, 21.935], [9.005, 1.34, 20.025], [5.565, 9.779, 23.746], [7.315, 7.377, 21.742], [7.312, 2.127, 21.735], [9.065, 5.277, 17.815], [5.692, 3.946, 16.573], [7.356, 9.102, 18.267], [3.814, 8.631, 23.324], [8.981, 6.255, 19.963], [9.009, 6.596, 16.184], [0.313, 8.633, 23.327], [0.313, 4.854, 21.937], [4.048, 0.9, 17.897], [3.813, 10.102, 21.932], [7.313, 3.378, 23.321], [5.262, 3.362, 19.469], [7.314, 4.852, 21.935], [1.95, 4.743, 16.321], [7.316, 7.623, 19.68], [2.065, 2.086, 23.691], [2.068, 7.337, 23.7], [7.287, 1.312, 17.899], [5.564, 5.966, 22.226], [2.04, 0.975, 20.142], [7.28, 2.756, 16.428], [6.045, 9.599, 16.203], [3.812, 4.854, 21.936], [5.56, 7.338, 23.694], [5.563, 2.086, 23.689], [2.022, 6.129, 20.109], [0.128, 1.09, 17.943], [3.81, 7.378, 21.74], [3.813, 5.821, 18.241], [3.812, 2.127, 21.735], [9.06, 2.085, 23.694], [0.313, 10.102, 21.934], [2.063, 0.717, 22.22], [0.31, 7.38, 21.745], [8.864, 3.859, 16.347], [7.114, 2.302, 19.675], [7.315, 8.63, 23.326], [1.855, 4.987, 18.244], [2.062, 9.779, 23.747], [0.31, 2.13, 21.737], [3.812, 3.378, 23.321], [9.065, 9.777, 23.75], [9.061, 7.335, 23.703], [0.369, 7.567, 19.689], [9.063, 5.968, 22.229], [0.472, 2.193, 19.499], [0.312, 3.38, 23.323], [5.566, 0.715, 22.219], [2.062, 5.968, 22.228], [5.438, 9.921, 18.139], [9.218, 9.628, 16.482], [-0.022, 4.012, 18.74], [5.636, 0.873, 20.05], [5.666, 4.998, 18.348], [3.761, 7.514, 19.506], [3.776, 1.912, 19.573], [5.563, 4.526, 23.749], [5.705, 6.167, 20.09], [5.466, 8.675, 19.847], [7.579, 3.969, 18.639], [2.365, 3.176, 18.93], [9.063, 4.526, 23.751], [7.85, 8.241, 16.363], [2.062, 4.526, 23.751], [9.368, 8.865, 19.619], [0.38, 6.47, 17.978], [3.417, 3.028, 15.465], [8.491, 6.167, 13.764], [7.433, 8.355, 14.444], [6.565, 10.264, 14.36], [-0.353, 1.119, 15.248], [1.012, 6.681, 15.311], [7.366, 1.551, 14.907], [4.299, 8.087, 14.939], [4.108, 8.504, 17.746], [4.727, 10.225, 13.695], [2.046, 9.874, 17.148], [8.998, 10.42, 18.359]]}, "run_times": ["melt and quench of 2 cells with the learned potential PET-MAD, 64 runs (158 atoms): 2,250 to 5,019 s each on 4 vCPUs (AMD EPYC, Intel Xeon).", "r²SCAN relaxation, 125 runs (158 atoms): 89 to 966 s each on 16 vCPUs (AMD EPYC, Intel Xeon).", "HSE06 single point, 4 runs (158 atoms): 521 to 695 s each on 16 vCPUs (AMD EPYC, Intel Xeon)."]}